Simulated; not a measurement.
{"material": "amorphous Y₀.₈Al₀.₂O₁.₅ on 4H-SiC", "family": "amorphous insulators on GaN and silicon carbide", "design": {"channel": "4H-SiC", "host": "Y", "guest": "Al", "share": 0.2, "nitrogen": 0}, "what": "one periodic stack of amorphous Y₀.₈Al₀.₂O₁.₅ and 4H-SiC(0001), with two interfaces", "formula": "Al8Y32C120H24O72Si120", "method": "Quenched from the melt with the learned potential PET-MAD, and partly relaxed in r²SCAN with the channel's inner planes held. The barriers use this stack's line-up, HSE06 edges for the channel, and dielectric-dependent PBE0 edges for the vibrating glass. The channel is two mirrored halves, whose backs are capped with hydrogen and face each other across a gap.", "check_against_measurements": {"summary": "Barriers for holes were compared with 18 photoemission values from three groups, mostly of simple oxides on GaN. A change of insulator within one group's values was 0.63 eV off, against 1.03 eV for predicting no change, but among the metal oxides alone it was hardly better than predicting no change. Barriers for electrons failed the same check (1.6 eV off, no better than no change), and oxynitrides, the interface's own dipole and the other properties are unchecked.", "properties": {"barrier for holes": {"bar": "missed, with an error in a change of 0.63 eV, where 0.5 was allowed and predicting no change gives 1.03", "least_change_taken_as_resolved": "0.65 eV"}}, "failed": {"barrier for electrons": "an error in a change of 1.63 eV, against a bar of 0.50 and 1.60 for predicting no change"}}, "known_limit": "Against 12 measured cases on GaN and SiC, ten of this method's conduction edges were within about 0.8 eV, as often high as low. MgO's was about 3 eV too low, and that of an oxide of Al and Ti 1.5 eV too high. So a change in the barrier for electrons between insulators was no better than predicting none.", "caveats": ["By our own rule, a cell is partly crystallised if its cations' strongest Bragg peak is over half a perfect crystal's. Glassy ones have 0.15 to 0.4 of it, and some lie between.", "The hybrid's gaps of these glasses can miss those of real films by about 2 eV either way. Silica's is 9.9 eV against a measured 8.9 (Afanas'ev and Stesmans, 2000), and MgO's barriers on GaN are 2.3 eV for holes and 0.1 for electrons, against a measured 1.2 and 2.8 (Supardan and colleagues, 2019)."], "quench_ps": 13.8, "partly_crystallised": false, "strongest_bragg_peak_of_the_cations": 0.271, "barriers_ev": {"electrons": -0.157, "holes": 3.114}, "r2scan_gap_at_one_k_point_ev": 2.184, "largest_force_left_ev_angstrom": 0.099, "structure_from_learned_potential": {"lattice_angstrom": [[9.228, 5.328, 0.0], [-9.228, 5.328, 0.0], [0.0, 0.0, 45.866]], "sites_fractional": [["Si", 0.9989, 0.5007, 0.5958], ["Si", 0.1661, 0.8348, 0.5971], ["Si", 0.9965, 0.9979, 0.5988], ["Si", 0.1612, 0.3341, 0.5986], ["Si", 0.3269, 0.6656, 0.5986], ["Si", 0.3303, 0.1693, 0.5986], ["Si", 0.4985, 0.5019, 0.598], ["Si", 0.6609, 0.8318, 0.5986], ["Si", 0.5002, 0.0071, 0.5971], ["Si", 0.67, 0.3372, 0.5974], ["Si", 0.8376, 0.671, 0.597], ["Si", 0.8311, 0.1601, 0.5979], ["C", 0.165, 0.668, 0.5833], ["C", 0.3318, 0.0036, 0.5841], ["C", 0.1634, 0.1672, 0.5849], ["C", 0.331, 0.5007, 0.5846], ["C", 0.4958, 0.8346, 0.5847], ["C", 0.4998, 0.3341, 0.5849], ["C", 0.6659, 0.6676, 0.5844], ["C", 0.8302, 0.9955, 0.5841], ["C", 0.6689, 0.1698, 0.5839], ["C", 0.833, 0.5019, 0.5831], ["C", 0.0019, 0.8367, 0.5833], ["C", 0.9956, 0.331, 0.5837], ["Si", 0.1667, 0.6671, 0.5424], ["Si", 0.3329, 0.0008, 0.5428], ["Si", 0.166, 0.1666, 0.5433], ["Si", 0.3329, 0.5002, 0.5431], ["Si", 0.4992, 0.8333, 0.5432], ["Si", 0.4998, 0.3333, 0.543], ["Si", 0.6664, 0.667, 0.543], ["Si", 0.8328, 0.999, 0.5429], ["Si", 0.6674, 0.1674, 0.5427], ["Si", 0.833, 0.5001, 0.5423], ["Si", 0.0004, 0.8343, 0.5425], ["Si", 0.9992, 0.3325, 0.5427], ["C", 0.1667, 0.5, 0.529], ["C", 0.3333, 0.8333, 0.529], ["C", 0.1667, 1.0, 0.529], ["C", 0.3333, 0.3333, 0.529], ["C", 0.5, 0.6667, 0.529], ["C", 0.5, 0.1667, 0.529], ["C", 0.6667, 0.5, 0.529], ["C", 0.8333, 0.8333, 0.529], ["C", 0.6667, 1.0, 0.529], ["C", 0.8333, 0.3333, 0.529], ["C", 0.0, 0.6667, 0.529], ["C", 0.0, 0.1667, 0.529], ["Si", 0.1667, 0.5, 0.4877], ["Si", 0.3333, 0.8333, 0.4877], ["Si", 0.1667, 1.0, 0.4877], ["Si", 0.3333, 0.3333, 0.4877], ["Si", 0.5, 0.6667, 0.4877], ["Si", 0.5, 0.1667, 0.4877], ["Si", 0.6667, 0.5, 0.4877], ["Si", 0.8333, 0.8333, 0.4877], ["Si", 0.6667, 1.0, 0.4877], ["Si", 0.8333, 0.3333, 0.4877], ["Si", 0.0, 0.6667, 0.4877], ["Si", 0.0, 0.1667, 0.4877], ["C", 0.1667, 0.6667, 0.4739], ["C", 0.3333, 0.0, 0.4739], ["C", 0.1667, 0.1667, 0.4739], ["C", 0.3333, 0.5, 0.4739], ["C", 0.5, 0.8333, 0.4739], ["C", 0.5, 0.3333, 0.4739], ["C", 0.6667, 0.6667, 0.4739], ["C", 0.8333, 0.0, 0.4739], ["C", 0.6667, 0.1667, 0.4739], ["C", 0.8333, 0.5, 0.4739], ["C", 0.0, 0.8333, 0.4739], ["C", 0.0, 0.3333, 0.4739], ["Si", 0.1667, 0.6667, 0.4328], ["Si", 0.3333, 0.0, 0.4328], ["Si", 0.1667, 0.1667, 0.4328], ["Si", 0.3333, 0.5, 0.4328], ["Si", 0.5, 0.8333, 0.4328], ["Si", 0.5, 0.3333, 0.4328], ["Si", 0.6667, 0.6667, 0.4328], ["Si", 0.8333, 0.0, 0.4328], ["Si", 0.6667, 0.1667, 0.4328], ["Si", 0.8333, 0.5, 0.4328], ["Si", 0.0, 0.8333, 0.4328], ["Si", 0.0, 0.3333, 0.4328], ["C", 1.0, 0.5, 0.4192], ["C", 0.1667, 0.8333, 0.4192], ["C", 0.0, 0.0, 0.4192], ["C", 0.1667, 0.3333, 0.4192], ["C", 0.3333, 0.6667, 0.4192], ["C", 0.3333, 0.1667, 0.4192], ["C", 0.5, 0.5, 0.4192], ["C", 0.6667, 0.8333, 0.4192], ["C", 0.5, 1.0, 0.4192], ["C", 0.6667, 0.3333, 0.4192], ["C", 0.8333, 0.6667, 0.4192], ["C", 0.8333, 0.1667, 0.4192], ["Si", 1.0, 0.5, 0.3779], ["Si", 0.1667, 0.8333, 0.3779], ["Si", 0.0, 0.0, 0.3779], ["Si", 0.1667, 0.3333, 0.3779], ["Si", 0.3333, 0.6667, 0.3779], ["Si", 0.3333, 0.1667, 0.3779], ["Si", 0.5, 0.5, 0.3779], ["Si", 0.6667, 0.8333, 0.3779], ["Si", 0.5, 1.0, 0.3779], ["Si", 0.6667, 0.3333, 0.3779], ["Si", 0.8333, 0.6667, 0.3779], ["Si", 0.8333, 0.1667, 0.3779], ["C", 0.1667, 0.6667, 0.3642], ["C", 0.3333, 0.0, 0.3642], ["C", 0.1667, 0.1667, 0.3642], ["C", 0.3333, 0.5, 0.3642], ["C", 0.5, 0.8333, 0.3642], ["C", 0.5, 0.3333, 0.3642], ["C", 0.6667, 0.6667, 0.3642], ["C", 0.8333, 0.0, 0.3642], ["C", 0.6667, 0.1667, 0.3642], ["C", 0.8333, 0.5, 0.3642], ["C", 0.0, 0.8333, 0.3642], ["C", 0.0, 0.3333, 0.3642], ["H", 0.1667, 0.6667, 0.3408], ["H", 0.3333, 0.0, 0.3408], ["H", 0.1667, 0.1667, 0.3408], ["H", 0.3333, 0.5, 0.3408], ["H", 0.5, 0.8333, 0.3408], ["H", 0.5, 0.3333, 0.3408], ["H", 0.6667, 0.6667, 0.3408], ["H", 0.8333, 0.0, 0.3408], ["H", 0.6667, 0.1667, 0.3408], ["H", 0.8333, 0.5, 0.3408], ["H", 0.0, 0.8333, 0.3408], ["H", 0.0, 0.3333, 0.3408], ["Si", 0.0003, 0.5065, 0.9988], ["Si", 0.1636, 0.8401, 0.0012], ["Si", 0.9989, 0.004, 0.0017], ["Si", 0.1725, 0.3438, 0.9993], ["Si", 0.3297, 0.6709, 0.0005], ["Si", 0.3325, 0.1748, 0.9999], ["Si", 0.5007, 0.5053, 0.9992], ["Si", 0.6657, 0.8338, 0.9995], ["Si", 0.5009, 0.0042, 0.9995], ["Si", 0.664, 0.3331, 0.9989], ["Si", 0.8303, 0.6663, 0.9997], ["Si", 0.8357, 0.1685, 0.9975], ["C", 0.1645, 0.6717, 0.0137], ["C", 0.3335, 0.0053, 0.0133], ["C", 0.1658, 0.1737, 0.0138], ["C", 0.3345, 0.5062, 0.0139], ["C", 0.4985, 0.8358, 0.0131], ["C", 0.5007, 0.3384, 0.0134], ["C", 0.6667, 0.6688, 0.0136], ["C", 0.8314, 0.0026, 0.0137], ["C", 0.669, 0.1686, 0.0128], ["C", 0.8327, 0.5008, 0.0131], ["C", 0.9966, 0.8352, 0.0143], ["C", 0.0014, 0.3383, 0.0115], ["Si", 0.1661, 0.6673, 0.055], ["Si", 0.3338, 0.0011, 0.0547], ["Si", 0.1667, 0.1685, 0.0549], ["Si", 0.3336, 0.5008, 0.0549], ["Si", 0.4998, 0.8337, 0.0546], ["Si", 0.5004, 0.3344, 0.0545], ["Si", 0.6667, 0.6668, 0.0547], ["Si", 0.8326, 0.0006, 0.0547], ["Si", 0.6674, 0.1669, 0.0543], ["Si", 0.8331, 0.4999, 0.0545], ["Si", 0.999, 0.8333, 0.0552], ["Si", 0.9999, 0.3339, 0.054], ["C", 0.1667, 0.5, 0.0685], ["C", 0.3333, 0.8333, 0.0685], ["C", 0.1667, 1.0, 0.0685], ["C", 0.3333, 0.3333, 0.0685], ["C", 0.5, 0.6667, 0.0685], ["C", 0.5, 0.1667, 0.0685], ["C", 0.6667, 0.5, 0.0685], ["C", 0.8333, 0.8333, 0.0685], ["C", 0.6667, 1.0, 0.0685], ["C", 0.8333, 0.3333, 0.0685], ["C", 0.0, 0.6667, 0.0685], ["C", 0.0, 0.1667, 0.0685], ["Si", 0.1667, 0.5, 0.1098], ["Si", 0.3333, 0.8333, 0.1098], ["Si", 0.1667, 1.0, 0.1098], ["Si", 0.3333, 0.3333, 0.1098], ["Si", 0.5, 0.6667, 0.1098], ["Si", 0.5, 0.1667, 0.1098], ["Si", 0.6667, 0.5, 0.1098], ["Si", 0.8333, 0.8333, 0.1098], ["Si", 0.6667, 1.0, 0.1098], ["Si", 0.8333, 0.3333, 0.1098], ["Si", 0.0, 0.6667, 0.1098], ["Si", 0.0, 0.1667, 0.1098], ["C", 0.1667, 0.6667, 0.1235], ["C", 0.3333, 0.0, 0.1235], ["C", 0.1667, 0.1667, 0.1235], ["C", 0.3333, 0.5, 0.1235], ["C", 0.5, 0.8333, 0.1235], ["C", 0.5, 0.3333, 0.1235], ["C", 0.6667, 0.6667, 0.1235], ["C", 0.8333, 0.0, 0.1235], ["C", 0.6667, 0.1667, 0.1235], ["C", 0.8333, 0.5, 0.1235], ["C", 0.0, 0.8333, 0.1235], ["C", 0.0, 0.3333, 0.1235], ["Si", 0.1667, 0.6667, 0.1647], ["Si", 0.3333, 0.0, 0.1647], ["Si", 0.1667, 0.1667, 0.1647], ["Si", 0.3333, 0.5, 0.1647], ["Si", 0.5, 0.8333, 0.1647], ["Si", 0.5, 0.3333, 0.1647], ["Si", 0.6667, 0.6667, 0.1647], ["Si", 0.8333, 0.0, 0.1647], ["Si", 0.6667, 0.1667, 0.1647], ["Si", 0.8333, 0.5, 0.1647], ["Si", 0.0, 0.8333, 0.1647], ["Si", 0.0, 0.3333, 0.1647], ["C", 1.0, 0.5, 0.1783], ["C", 0.1667, 0.8333, 0.1783], ["C", 0.0, 0.0, 0.1783], ["C", 0.1667, 0.3333, 0.1783], ["C", 0.3333, 0.6667, 0.1783], ["C", 0.3333, 0.1667, 0.1783], ["C", 0.5, 0.5, 0.1783], ["C", 0.6667, 0.8333, 0.1783], ["C", 0.5, 1.0, 0.1783], ["C", 0.6667, 0.3333, 0.1783], ["C", 0.8333, 0.6667, 0.1783], ["C", 0.8333, 0.1667, 0.1783], ["Si", 1.0, 0.5, 0.2196], ["Si", 0.1667, 0.8333, 0.2196], ["Si", 0.0, 0.0, 0.2196], ["Si", 0.1667, 0.3333, 0.2196], ["Si", 0.3333, 0.6667, 0.2196], ["Si", 0.3333, 0.1667, 0.2196], ["Si", 0.5, 0.5, 0.2196], ["Si", 0.6667, 0.8333, 0.2196], ["Si", 0.5, 1.0, 0.2196], ["Si", 0.6667, 0.3333, 0.2196], ["Si", 0.8333, 0.6667, 0.2196], ["Si", 0.8333, 0.1667, 0.2196], ["C", 0.1667, 0.6667, 0.2333], ["C", 0.3333, 0.0, 0.2333], ["C", 0.1667, 0.1667, 0.2333], ["C", 0.3333, 0.5, 0.2333], ["C", 0.5, 0.8333, 0.2333], ["C", 0.5, 0.3333, 0.2333], ["C", 0.6667, 0.6667, 0.2333], ["C", 0.8333, 0.0, 0.2333], ["C", 0.6667, 0.1667, 0.2333], ["C", 0.8333, 0.5, 0.2333], ["C", 0.0, 0.8333, 0.2333], ["C", 0.0, 0.3333, 0.2333], ["H", 0.1667, 0.6667, 0.2567], ["H", 0.3333, 0.0, 0.2567], ["H", 0.1667, 0.1667, 0.2567], ["H", 0.3333, 0.5, 0.2567], ["H", 0.5, 0.8333, 0.2567], ["H", 0.5, 0.3333, 0.2567], ["H", 0.6667, 0.6667, 0.2567], ["H", 0.8333, 0.0, 0.2567], ["H", 0.6667, 0.1667, 0.2567], ["H", 0.8333, 0.5, 0.2567], ["H", 0.0, 0.8333, 0.2567], ["H", 0.0, 0.3333, 0.2567], ["O", 0.8473, 0.9692, 0.9144], ["O", 0.2953, 0.8133, 0.9221], ["Y", 0.9598, 0.6758, 0.8641], ["Y", 0.6384, 0.104, 0.7945], ["Y", 0.1554, 0.9924, 0.6647], ["O", 0.4255, 0.346, 0.8569], ["O", 0.6898, 0.2105, 0.6892], ["Y", 0.9187, 0.3054, 0.8606], ["Y", 0.4726, 0.443, 0.7397], ["O", 0.6653, 0.7094, 0.8334], ["O", 0.8529, 0.6759, 0.632], ["O", 0.3239, 0.1797, 0.9651], ["Al", 0.2755, 0.1047, 0.7815], ["Al", 0.1923, 0.5421, 0.8327], ["O", 0.9901, 0.9878, 0.6347], ["Y", 0.8712, 0.6678, 0.7216], ["O", 0.4925, 0.6705, 0.7457], ["Y", 0.0535, 0.1783, 0.9348], ["O", 0.6832, 0.4622, 0.7436], ["Al", 0.1473, 0.6938, 0.944], ["O", 0.4896, 0.5171, 0.964], ["O", 0.3824, 0.5765, 0.9089], ["O", 0.8048, 0.3269, 0.8967], ["O", 0.7591, 0.7289, 0.6918], ["O", 0.0113, 0.5282, 0.9623], ["Y", 0.2743, 0.8803, 0.8163], ["O", 0.6468, 0.8299, 0.6343], ["O", 0.2281, 0.6633, 0.7475], ["O", 0.1451, 0.0403, 0.9148], ["O", 0.1765, 0.1742, 0.6883], ["O", 0.5644, 0.9046, 0.8883], ["Y", 0.5064, 0.7089, 0.8015], ["O", 0.983, 0.3414, 0.7367], ["O", 0.0089, 0.6778, 0.9152], ["O", 1.0, 0.5019, 0.6314], ["O", 0.6755, 0.1713, 0.8444], ["Al", 0.9135, 0.0201, 0.8794], ["O", 0.0398, 0.2078, 0.8838], ["O", 0.2879, 0.4469, 0.713], ["Al", 0.0059, 0.7937, 0.7778], ["O", 0.0837, 0.8126, 0.7001], ["O", 0.6265, 0.0689, 0.7477], ["O", 0.2271, 0.6645, 0.8049], ["O", 0.2726, 0.2391, 0.7601], ["O", 0.2167, 0.862, 0.8608], ["O", 0.2968, 0.7057, 0.6938], ["Y", 0.8571, 0.8931, 0.8181], ["O", 0.1533, 0.3376, 0.6337], ["Y", 0.4676, 0.8497, 0.6607], ["Y", 0.66, 0.9797, 0.9351], ["O", 0.1673, 0.8358, 0.6332], ["O", 0.8296, 0.661, 0.964], ["Y", 0.5347, 0.5747, 0.8746], ["O", 0.3069, 0.6569, 0.9641], ["O", 0.3274, 0.1738, 0.6351], ["O", 0.3565, 0.9877, 0.6849], ["O", 0.0997, 0.373, 0.8155], ["O", 0.8474, 0.1611, 0.9613], ["O", 0.9965, 0.776, 0.8154], ["O", 0.5033, 0.3785, 0.6897], ["Y", 0.2311, 0.0785, 0.8708], ["O", 0.3637, 0.5689, 0.8413], ["O", 0.7929, 0.3341, 0.7835], ["Y", 0.3126, 0.3777, 0.666], ["O", 0.6828, 0.3457, 0.6341], ["O", 0.8284, 0.1429, 0.6336], ["Y", 0.2781, 0.8705, 0.7251], ["Y", 0.0942, 0.2177, 0.7271], ["Y", 0.7537, 0.2935, 0.7325], ["Al", 0.6247, 0.9922, 0.8551], ["Y", 0.69, 0.5491, 0.662], ["O", 0.8626, 0.8149, 0.7664], ["O", 0.1536, 0.8396, 0.9649], ["Y", 0.1056, 0.6627, 0.665], ["O", 0.0974, 0.5512, 0.8625], ["O", 0.1925, 0.3674, 0.9621], ["Y", 0.6967, 0.9054, 0.7385], ["O", 0.4329, 0.1314, 0.8927], ["O", 0.5048, 0.0077, 0.9635], ["Y", 0.506, 0.1903, 0.6663], ["O", 0.0007, 0.0048, 0.9662], ["O", 0.4849, 0.89, 0.8292], ["O", 0.6165, 0.8908, 0.6941], ["O", 0.2023, 0.1053, 0.8167], ["Y", 0.3118, 0.349, 0.818], ["O", 0.3112, 0.6646, 0.6343], ["O", 0.4992, 0.4995, 0.634], ["Y", 0.6191, 0.315, 0.8707], ["Y", 0.9457, 0.8382, 0.9336], ["Y", 0.8084, 0.4736, 0.9325], ["Y", 0.051, 0.487, 0.7737], ["Y", 0.8102, 0.9403, 0.6696], ["O", 0.6632, 0.3296, 0.9638], ["Y", 0.3294, 0.7453, 0.8836], ["O", 0.5061, 0.0287, 0.6324], ["O", 0.6942, 0.9217, 0.7902], ["O", 0.8843, 0.5193, 0.6878], ["Y", 0.7394, 0.5055, 0.7945], ["O", 0.9552, 0.6218, 0.765], ["O", 0.6628, 0.8325, 0.9642], ["Al", 0.3304, 0.6215, 0.7241], ["O", 0.8971, 0.0316, 0.7146], ["O", 0.5021, 0.4833, 0.7907], ["O", 0.1804, 0.9261, 0.7664], ["O", 0.4287, 0.096, 0.7926], ["Al", 0.3548, 0.5346, 0.9466], ["O", 0.7049, 0.5405, 0.8935], ["O", 0.7989, 0.4807, 0.8391], ["Y", 0.8577, 0.3214, 0.6591], ["O", 0.9674, 0.9033, 0.8647], ["O", 0.8087, 0.0308, 0.8505], ["Y", 0.3467, 0.0409, 0.9358]]}, "structure_after_r2scan": {"lattice_angstrom": [[9.228, 5.328, 0.0], [-9.228, 5.328, 0.0], [0.0, 0.0, 45.866]], "sites_fractional": [["Si", 0.9981, 0.498, 0.5961], ["Si", 0.166, 0.8307, 0.597], ["Si", 0.0007, 0.9986, 0.5993], ["Si", 0.1619, 0.3329, 0.6], ["Si", 0.3304, 0.6655, 0.5984], ["Si", 0.3339, 0.1667, 0.5988], ["Si", 0.5035, 0.5001, 0.5987], ["Si", 0.6636, 0.8315, 0.5974], ["Si", 0.5006, 0.0017, 0.5965], ["Si", 0.6704, 0.3322, 0.597], ["Si", 0.8353, 0.673, 0.5977], ["Si", 0.8296, 0.1587, 0.5964], ["C", 0.1656, 0.6647, 0.5835], ["C", 0.332, 0.0, 0.5842], ["C", 0.1666, 0.1678, 0.5858], ["C", 0.3331, 0.4984, 0.5859], ["C", 0.4975, 0.8323, 0.584], ["C", 0.5011, 0.332, 0.5848], ["C", 0.666, 0.6664, 0.584], ["C", 0.8337, 0.9952, 0.5838], ["C", 0.6673, 0.166, 0.5829], ["C", 0.8333, 0.5028, 0.584], ["C", 0.0021, 0.8351, 0.5839], ["C", 0.9976, 0.3303, 0.584], ["Si", 0.1666, 0.6664, 0.5425], ["Si", 0.3328, 0.0002, 0.5428], ["Si", 0.1665, 0.1669, 0.5436], ["Si", 0.3332, 0.4995, 0.5435], ["Si", 0.4993, 0.8328, 0.5427], ["Si", 0.4999, 0.3329, 0.5431], ["Si", 0.6664, 0.6665, 0.5428], ["Si", 0.8337, 0.9987, 0.5427], ["Si", 0.6668, 0.1667, 0.5422], ["Si", 0.8331, 0.5007, 0.5427], ["Si", 0.0002, 0.8339, 0.5427], ["Si", 0.9999, 0.3326, 0.5427], ["C", 0.1667, 0.5, 0.529], ["C", 0.3333, 0.8333, 0.529], ["C", 0.1667, 1.0, 0.529], ["C", 0.3333, 0.3333, 0.529], ["C", 0.5, 0.6667, 0.529], ["C", 0.5, 0.1667, 0.529], ["C", 0.6667, 0.5, 0.529], ["C", 0.8333, 0.8333, 0.529], ["C", 0.6667, 1.0, 0.529], ["C", 0.8333, 0.3333, 0.529], ["C", 0.0, 0.6667, 0.529], ["C", 0.0, 0.1667, 0.529], ["Si", 0.1667, 0.5, 0.4877], ["Si", 0.3333, 0.8333, 0.4877], ["Si", 0.1667, 1.0, 0.4877], ["Si", 0.3333, 0.3333, 0.4877], ["Si", 0.5, 0.6667, 0.4877], ["Si", 0.5, 0.1667, 0.4877], ["Si", 0.6667, 0.5, 0.4877], ["Si", 0.8333, 0.8333, 0.4877], ["Si", 0.6667, 1.0, 0.4877], ["Si", 0.8333, 0.3333, 0.4877], ["Si", 0.0, 0.6667, 0.4877], ["Si", 0.0, 0.1667, 0.4877], ["C", 0.1667, 0.6667, 0.4739], ["C", 0.3333, 0.0, 0.4739], ["C", 0.1667, 0.1667, 0.4739], ["C", 0.3333, 0.5, 0.4739], ["C", 0.5, 0.8333, 0.4739], ["C", 0.5, 0.3333, 0.4739], ["C", 0.6667, 0.6667, 0.4739], ["C", 0.8333, 0.0, 0.4739], ["C", 0.6667, 0.1667, 0.4739], ["C", 0.8333, 0.5, 0.4739], ["C", 0.0, 0.8333, 0.4739], ["C", 0.0, 0.3333, 0.4739], ["Si", 0.1667, 0.6667, 0.4328], ["Si", 0.3333, 0.0, 0.4328], ["Si", 0.1667, 0.1667, 0.4328], ["Si", 0.3333, 0.5, 0.4328], ["Si", 0.5, 0.8333, 0.4328], ["Si", 0.5, 0.3333, 0.4328], ["Si", 0.6667, 0.6667, 0.4328], ["Si", 0.8333, 0.0, 0.4328], ["Si", 0.6667, 0.1667, 0.4328], ["Si", 0.8333, 0.5, 0.4328], ["Si", 0.0, 0.8333, 0.4328], ["Si", 0.0, 0.3333, 0.4328], ["C", 1.0, 0.5, 0.4192], ["C", 0.1667, 0.8333, 0.4192], ["C", 0.0, 0.0, 0.4192], ["C", 0.1667, 0.3333, 0.4192], ["C", 0.3333, 0.6667, 0.4192], ["C", 0.3333, 0.1667, 0.4192], ["C", 0.5, 0.5, 0.4192], ["C", 0.6667, 0.8333, 0.4192], ["C", 0.5, 1.0, 0.4192], ["C", 0.6667, 0.3333, 0.4192], ["C", 0.8333, 0.6667, 0.4192], ["C", 0.8333, 0.1667, 0.4192], ["Si", 1.0, 0.5, 0.3779], ["Si", 0.1667, 0.8333, 0.3779], ["Si", 0.0, 0.0, 0.3779], ["Si", 0.1667, 0.3333, 0.3779], ["Si", 0.3333, 0.6667, 0.3779], ["Si", 0.3333, 0.1667, 0.3779], ["Si", 0.5, 0.5, 0.3779], ["Si", 0.6667, 0.8333, 0.3779], ["Si", 0.5, 1.0, 0.3779], ["Si", 0.6667, 0.3333, 0.3779], ["Si", 0.8333, 0.6667, 0.3779], ["Si", 0.8333, 0.1667, 0.3779], ["C", 0.1667, 0.6667, 0.3642], ["C", 0.3333, 0.0, 0.3642], ["C", 0.1667, 0.1667, 0.3642], ["C", 0.3333, 0.5, 0.3642], ["C", 0.5, 0.8333, 0.3642], ["C", 0.5, 0.3333, 0.3642], ["C", 0.6667, 0.6667, 0.3642], ["C", 0.8333, 0.0, 0.3642], ["C", 0.6667, 0.1667, 0.3642], ["C", 0.8333, 0.5, 0.3642], ["C", 0.0, 0.8333, 0.3642], ["C", 0.0, 0.3333, 0.3642], ["H", 0.1667, 0.6667, 0.3408], ["H", 0.3333, 0.0, 0.3408], ["H", 0.1667, 0.1667, 0.3408], ["H", 0.3333, 0.5, 0.3408], ["H", 0.5, 0.8333, 0.3408], ["H", 0.5, 0.3333, 0.3408], ["H", 0.6667, 0.6667, 0.3408], ["H", 0.8333, 0.0, 0.3408], ["H", 0.6667, 0.1667, 0.3408], ["H", 0.8333, 0.5, 0.3408], ["H", 0.0, 0.8333, 0.3408], ["H", 0.0, 0.3333, 0.3408], ["Si", 0.0008, 0.5022, 0.9994], ["Si", 0.1646, 0.8357, 0.0012], ["Si", 0.9988, 0.9989, 0.0014], ["Si", 0.1717, 0.3397, 0.9996], ["Si", 0.3306, 0.667, 0.0008], ["Si", 0.3316, 0.1712, 0.9993], ["Si", 0.5016, 0.5022, 0.9995], ["Si", 0.6662, 0.831, 0.9995], ["Si", 0.5038, 0.0009, 0.9995], ["Si", 0.664, 0.3295, 0.9991], ["Si", 0.8307, 0.6621, 0.9995], ["Si", 0.8375, 0.1657, 0.9978], ["C", 0.1656, 0.6686, 0.0138], ["C", 0.3347, 0.0026, 0.0126], ["C", 0.1654, 0.1697, 0.0135], ["C", 0.3349, 0.5027, 0.014], ["C", 0.499, 0.8324, 0.0132], ["C", 0.5, 0.3345, 0.0131], ["C", 0.6677, 0.6662, 0.0135], ["C", 0.8324, 0.9994, 0.0136], ["C", 0.6701, 0.1661, 0.0129], ["C", 0.8326, 0.4973, 0.0131], ["C", 0.9976, 0.8314, 0.014], ["C", 0.002, 0.3353, 0.0119], ["Si", 0.1663, 0.6669, 0.0551], ["Si", 0.3339, 0.0007, 0.0545], ["Si", 0.1665, 0.1678, 0.0548], ["Si", 0.3336, 0.5003, 0.055], ["Si", 0.4998, 0.8331, 0.0546], ["Si", 0.5001, 0.3336, 0.0544], ["Si", 0.667, 0.6665, 0.0546], ["Si", 0.8327, 0.9999, 0.0546], ["Si", 0.6677, 0.1665, 0.0543], ["Si", 0.833, 0.4992, 0.0545], ["Si", 0.999, 0.8325, 0.0551], ["Si", 0.9999, 0.3332, 0.0542], ["C", 0.1667, 0.5, 0.0685], ["C", 0.3333, 0.8333, 0.0685], ["C", 0.1667, 1.0, 0.0685], ["C", 0.3333, 0.3333, 0.0685], ["C", 0.5, 0.6667, 0.0685], ["C", 0.5, 0.1667, 0.0685], ["C", 0.6667, 0.5, 0.0685], ["C", 0.8333, 0.8333, 0.0685], ["C", 0.6667, 1.0, 0.0685], ["C", 0.8333, 0.3333, 0.0685], ["C", 0.0, 0.6667, 0.0685], ["C", 0.0, 0.1667, 0.0685], ["Si", 0.1667, 0.5, 0.1098], ["Si", 0.3333, 0.8333, 0.1098], ["Si", 0.1667, 1.0, 0.1098], ["Si", 0.3333, 0.3333, 0.1098], ["Si", 0.5, 0.6667, 0.1098], ["Si", 0.5, 0.1667, 0.1098], ["Si", 0.6667, 0.5, 0.1098], ["Si", 0.8333, 0.8333, 0.1098], ["Si", 0.6667, 1.0, 0.1098], ["Si", 0.8333, 0.3333, 0.1098], ["Si", 0.0, 0.6667, 0.1098], ["Si", 0.0, 0.1667, 0.1098], ["C", 0.1667, 0.6667, 0.1235], ["C", 0.3333, 0.0, 0.1235], ["C", 0.1667, 0.1667, 0.1235], ["C", 0.3333, 0.5, 0.1235], ["C", 0.5, 0.8333, 0.1235], ["C", 0.5, 0.3333, 0.1235], ["C", 0.6667, 0.6667, 0.1235], ["C", 0.8333, 0.0, 0.1235], ["C", 0.6667, 0.1667, 0.1235], ["C", 0.8333, 0.5, 0.1235], ["C", 0.0, 0.8333, 0.1235], ["C", 0.0, 0.3333, 0.1235], ["Si", 0.1667, 0.6667, 0.1647], ["Si", 0.3333, 0.0, 0.1647], ["Si", 0.1667, 0.1667, 0.1647], ["Si", 0.3333, 0.5, 0.1647], ["Si", 0.5, 0.8333, 0.1647], ["Si", 0.5, 0.3333, 0.1647], ["Si", 0.6667, 0.6667, 0.1647], ["Si", 0.8333, 0.0, 0.1647], ["Si", 0.6667, 0.1667, 0.1647], ["Si", 0.8333, 0.5, 0.1647], ["Si", 0.0, 0.8333, 0.1647], ["Si", 0.0, 0.3333, 0.1647], ["C", 1.0, 0.5, 0.1783], ["C", 0.1667, 0.8333, 0.1783], ["C", 0.0, 0.0, 0.1783], ["C", 0.1667, 0.3333, 0.1783], ["C", 0.3333, 0.6667, 0.1783], ["C", 0.3333, 0.1667, 0.1783], ["C", 0.5, 0.5, 0.1783], ["C", 0.6667, 0.8333, 0.1783], ["C", 0.5, 1.0, 0.1783], ["C", 0.6667, 0.3333, 0.1783], ["C", 0.8333, 0.6667, 0.1783], ["C", 0.8333, 0.1667, 0.1783], ["Si", 1.0, 0.5, 0.2196], ["Si", 0.1667, 0.8333, 0.2196], ["Si", 0.0, 0.0, 0.2196], ["Si", 0.1667, 0.3333, 0.2196], ["Si", 0.3333, 0.6667, 0.2196], ["Si", 0.3333, 0.1667, 0.2196], ["Si", 0.5, 0.5, 0.2196], ["Si", 0.6667, 0.8333, 0.2196], ["Si", 0.5, 1.0, 0.2196], ["Si", 0.6667, 0.3333, 0.2196], ["Si", 0.8333, 0.6667, 0.2196], ["Si", 0.8333, 0.1667, 0.2196], ["C", 0.1667, 0.6667, 0.2333], ["C", 0.3333, 0.0, 0.2333], ["C", 0.1667, 0.1667, 0.2333], ["C", 0.3333, 0.5, 0.2333], ["C", 0.5, 0.8333, 0.2333], ["C", 0.5, 0.3333, 0.2333], ["C", 0.6667, 0.6667, 0.2333], ["C", 0.8333, 0.0, 0.2333], ["C", 0.6667, 0.1667, 0.2333], ["C", 0.8333, 0.5, 0.2333], ["C", 0.0, 0.8333, 0.2333], ["C", 0.0, 0.3333, 0.2333], ["H", 0.1667, 0.6667, 0.2567], ["H", 0.3333, 0.0, 0.2567], ["H", 0.1667, 0.1667, 0.2567], ["H", 0.3333, 0.5, 0.2567], ["H", 0.5, 0.8333, 0.2567], ["H", 0.5, 0.3333, 0.2567], ["H", 0.6667, 0.6667, 0.2567], ["H", 0.8333, 0.0, 0.2567], ["H", 0.6667, 0.1667, 0.2567], ["H", 0.8333, 0.5, 0.2567], ["H", 0.0, 0.8333, 0.2567], ["H", 0.0, 0.3333, 0.2567], ["O", 0.8594, 0.959, 0.9146], ["O", 0.2977, 0.802, 0.9218], ["Y", 0.9762, 0.653, 0.8639], ["Y", 0.6581, 0.0652, 0.7935], ["Y", 0.1676, 0.9803, 0.6654], ["O", 0.4354, 0.3186, 0.8572], ["O", 0.717, 0.1923, 0.6869], ["Y", 0.9245, 0.2865, 0.8607], ["Y", 0.4947, 0.4178, 0.7377], ["O", 0.6758, 0.6791, 0.8354], ["O", 0.8375, 0.6909, 0.6335], ["O", 0.3178, 0.172, 0.9642], ["Al", 0.2983, 0.0759, 0.7801], ["Al", 0.2069, 0.5133, 0.8328], ["O", 0.0047, 0.9917, 0.6355], ["Y", 0.8919, 0.6301, 0.7221], ["O", 0.5096, 0.6424, 0.7461], ["Y", 0.0748, 0.1679, 0.9347], ["O", 0.6986, 0.4196, 0.7437], ["Al", 0.1535, 0.6833, 0.9447], ["O", 0.4917, 0.5117, 0.9643], ["O", 0.3794, 0.5548, 0.9092], ["O", 0.8117, 0.3008, 0.8979], ["O", 0.7585, 0.677, 0.6961], ["O", 0.0135, 0.5209, 0.963], ["Y", 0.292, 0.8539, 0.8152], ["O", 0.6531, 0.828, 0.6331], ["O", 0.2434, 0.6349, 0.7473], ["O", 0.1566, 0.0254, 0.9142], ["O", 0.2145, 0.1647, 0.6895], ["O", 0.5714, 0.8831, 0.8883], ["Y", 0.5254, 0.6773, 0.801], ["O", 0.9994, 0.3077, 0.7352], ["O", 0.0145, 0.6609, 0.9147], ["O", 0.9959, 0.4937, 0.632], ["O", 0.6815, 0.1444, 0.8443], ["Al", 0.9284, 0.0051, 0.8797], ["O", 0.051, 0.1928, 0.8835], ["O", 0.3067, 0.425, 0.7126], ["Al", 0.0149, 0.7624, 0.7783], ["O", 0.0999, 0.7908, 0.6999], ["O", 0.6575, 0.0308, 0.7468], ["O", 0.2351, 0.6358, 0.8053], ["O", 0.2923, 0.211, 0.7596], ["O", 0.2299, 0.8368, 0.8597], ["O", 0.3201, 0.6899, 0.6943], ["Y", 0.8661, 0.8605, 0.8204], ["O", 0.1523, 0.3352, 0.6364], ["Y", 0.4908, 0.8438, 0.6618], ["Y", 0.675, 0.9821, 0.935], ["O", 0.1641, 0.8243, 0.6331], ["O", 0.8318, 0.6525, 0.9636], ["Y", 0.5372, 0.5458, 0.8756], ["O", 0.3065, 0.6492, 0.9643], ["O", 0.3372, 0.1679, 0.6357], ["O", 0.3751, 0.9707, 0.6861], ["O", 0.1202, 0.3462, 0.8142], ["O", 0.8523, 0.1586, 0.9617], ["O", 0.004, 0.7514, 0.816], ["O", 0.523, 0.3577, 0.6891], ["Y", 0.2461, 0.0527, 0.8705], ["O", 0.3791, 0.54, 0.8403], ["O", 0.8131, 0.2964, 0.7832], ["Y", 0.3338, 0.3613, 0.6649], ["O", 0.6832, 0.332, 0.6331], ["O", 0.8208, 0.1405, 0.6316], ["Y", 0.2918, 0.8445, 0.7253], ["Y", 0.1131, 0.1856, 0.7265], ["Y", 0.7692, 0.2515, 0.7318], ["Al", 0.6345, 0.9665, 0.855], ["Y", 0.7126, 0.5138, 0.6618], ["O", 0.8745, 0.7782, 0.7635], ["O", 0.1564, 0.8306, 0.9645], ["Y", 0.1327, 0.6542, 0.6636], ["O", 0.1123, 0.5262, 0.8625], ["O", 0.1926, 0.3608, 0.9624], ["Y", 0.7263, 0.8651, 0.7368], ["O", 0.4446, 0.1095, 0.8936], ["O", 0.512, 0.0013, 0.9636], ["Y", 0.5273, 0.1708, 0.6654], ["O", 0.0019, 0.9938, 0.9659], ["O", 0.5039, 0.8647, 0.8274], ["O", 0.6355, 0.8514, 0.6938], ["O", 0.2404, 0.0796, 0.8166], ["Y", 0.3289, 0.3208, 0.8171], ["O", 0.3202, 0.6692, 0.6343], ["O", 0.516, 0.4961, 0.6347], ["Y", 0.6292, 0.29, 0.8713], ["Y", 0.9551, 0.826, 0.9336], ["Y", 0.8139, 0.4566, 0.9329], ["Y", 0.0693, 0.4555, 0.7732], ["Y", 0.8123, 0.8689, 0.6673], ["O", 0.6613, 0.3221, 0.9638], ["Y", 0.3374, 0.7244, 0.8852], ["O", 0.5038, 0.0106, 0.632], ["O", 0.7158, 0.8865, 0.7899], ["O", 0.9099, 0.4982, 0.687], ["Y", 0.7537, 0.4607, 0.7938], ["O", 0.968, 0.5879, 0.7672], ["O", 0.6624, 0.8298, 0.9642], ["Al", 0.351, 0.5995, 0.7239], ["O", 0.9268, 0.9942, 0.7099], ["O", 0.5225, 0.4547, 0.7905], ["O", 0.1901, 0.8936, 0.7671], ["O", 0.4504, 0.0582, 0.7872], ["Al", 0.3549, 0.5253, 0.9474], ["O", 0.7083, 0.511, 0.8933], ["O", 0.8221, 0.449, 0.8396], ["Y", 0.9103, 0.3039, 0.6609], ["O", 0.9819, 0.8853, 0.8656], ["O", 0.8189, 0.0062, 0.8505], ["Y", 0.3538, 0.0307, 0.9371]]}, "definitions": "The barrier for holes is the channel's valence edge less the insulator's, and that for electrons is the insulator's conduction edge less the channel's. By our own rule, the glass's valence edge passes over one filled level for every 20 anions, which in oxides usually puts it 0.2 to 0.7 eV under the highest, and with nitrogen can put it further. Its conduction edge passes over up to as many empty levels that are spread over fewer than ten atoms.", "run_times": ["r²SCAN and HSE06 on the channel's crystal (8 atoms): 8 s on 16 vCPUs (Intel Xeon).", "melt, quench and vibrations of the glass with PET-MAD, 6 runs (100 atoms): 1,628 to 1,835 s each on 4 vCPUs (AMD EPYC, Intel Xeon).", "r²SCAN relaxation of the glass in the DFT code, 6 runs (100 atoms): 88 to 340 s each on 16 vCPUs (AMD EPYC, Intel Xeon).", "levels of the glass in the DFT code, once with HSE06 and twice with dielectric-dependent PBE0, 6 runs (100 atoms): 212 to 380 s each on 16 vCPUs (AMD EPYC, Intel Xeon).", "melt and quench of the insulator on the channel with PET-MAD, 10 runs (280 atoms): 792 to 1,312 s each on 16 vCPUs (AMD EPYC, Intel Xeon).", "r²SCAN relaxation of the stack in the DFT code, 10 runs (376 atoms): 216 to 580 s each on 16 vCPUs (AMD EPYC, Intel Xeon)."]}